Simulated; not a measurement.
{"formula": "SrW2Si2C", "space_group": "P4/mmm", "property": "relaxed structure and formation energy", "method": {"name": "r²SCAN", "program": "our DFT code", "known_error": "On alloys and other crystals with few anions or none in our tests, it missed measured formation enthalpies by 0.05 eV per atom and volumes by 1.5% on average. Its competing phases and elements may have used any of our builds. Put on one zero, their energies agreed within 0.13 meV per atom in nine of ten, but about one magnetic run in fifty ended in another state."}, "notes": ["A learned potential took the relaxation's first steps, and DFT finished it. No distortion of lower symmetry was looked for, except any that an order of spins or orbitals brings, so the crystal may be unstable against one.", "The values with spin–orbit coupling rest on a further run, with no atom moved. All the others leave it out. In our tests on six compounds, our DFT code and VASP differed by 0.01 eV per atom on average in the coupling's effect on the formation energy.", "The hull is built from a list of measured and predicted phases of these elements, in the same method. Most of those were relaxed by a learned potential and then loosely by DFT, which in a few left the potential's cell as it was.", "In our tests the cohesive energies of 22 transition metals missed by 0.4 eV per atom on average, and a compound carries its elements' errors in proportion.", "The states at the Fermi level are averaged over about 0.1 eV.", "Our list of phases has no other structure of this formula, so none was compared."], "values": {"formation_energy_eV_per_atom": -0.23, "energy_above_hull_meV_per_atom": 91, "cohesive_energy_eV_per_atom": 6.01, "band_gap_eV": 0.0, "states_at_fermi_level_per_eV_per_atom": 0.44, "unenhanced_sommerfeld_coefficient_mJ_per_K2_per_mol_of_atoms": 1.05, "density_g_per_cm3": 8.77, "volume_Å3_per_atom": 16.53, "magnetic_order": "none", "formation_energy_with_spin_orbit_eV_per_atom": -0.219, "band_gap_with_spin_orbit_eV": 0.0, "states_at_fermi_level_with_spin_orbit_per_eV_per_atom": 0.43, "dimensions_of_bonding": 3, "is_polar": false, "nearest_neighbours_Å": {"W–C": 2.1, "Si–Si": 2.52, "Sr–C": 2.8}, "neighbours": {"Sr": "2 C at 2.80 Å (180° apart), 8 Si at 3.23 Å and 8 W at 3.50 Å", "W": "2 C at 2.10 Å (180° apart), 4 Si at 2.61 Å, 4 W at 2.98 Å and 4 Sr at 3.50 Å", "Si": "1 Si at 2.52 Å, 4 W at 2.61 Å and 4 Sr at 3.23 Å [1 more Si at 3.08 Å]", "C": "4 W at 2.10 Å and 2 Sr at 2.80 Å [CW₄Sr₂ octahedron]"}, "lowest_mixture_of_other_formulas": [{"formula": "WC", "space_group": "P-6m2", "share_of_atoms": 0.333, "formation_energy_eV_per_atom": -0.177, "structure_is_from": "the Materials Project"}, {"formula": "SrSi", "space_group": "Cmcm", "share_of_atoms": 0.333, "formation_energy_eV_per_atom": -0.547, "structure_is_from": "the Materials Project"}, {"formula": "W3Si4", "space_group": "I4/mmm", "share_of_atoms": 0.233, "formation_energy_eV_per_atom": -0.27, "structure_is_from": "Alexandria"}, {"formula": "W2Si", "space_group": "Fddd", "share_of_atoms": 0.1, "formation_energy_eV_per_atom": -0.158, "structure_is_from": "OQMD"}], "energy_above_that_mixture_meV_per_atom": 91}, "structure": {"cell": {"a": 4.208, "c": 5.599}, "sites": [["Sr", "1a", 0, 0, 0], ["W", "2e", 0, 0.5, 0.5], ["Si", "2h", 0.5, 0.5, 0.2247], ["C", "1b", 0, 0, 0.5]], "relaxed_in": "r²SCAN", "before_relaxation": {"source": "a calculated one from the Alexandria database", "space_group": "P4/mmm", "cell": {"a": 4.226, "c": 5.628}, "sites": [["Sr", "1a", 0, 0, 0], ["W", "2e", 0, 0.5, 0.5], ["Si", "2h", 0.5, 0.5, 0.2231], ["C", "1b", 0, 0, 0.5]]}}, "notes_on_the_results": {"notes": ["The formation energy is relative to fcc Sr (ferromagnetic in r²SCAN, unlike the real metal; the moments lower that metal by about 8 meV per Sr atom), bcc W, diamond Si and graphite.", "No lower state came from starting with parallel or opposed spins."]}, "run_times": {"relaxation_and_ground_state": ["The learned potential PET-MAD, first guess at the structure, which DFT may not use (6 atoms): 8 s on 4 vCPUs (AMD EPYC).", "Our DFT code, r²SCAN single point, 13 runs: from 8 s (6 atoms, 360 k-points, light settings) to 24 s (12 atoms, 180 k-points, spin-polarised, light settings) on 4 vCPUs (Intel Xeon), summing to 3.0 min.", "Our DFT code, r²SCAN relaxation (6 atoms, 392 k-points, 5 steps): 14 s on 4 vCPUs (Intel Xeon).", "Our DFT code, r²SCAN single point with band energies (6 atoms, 490 k-points, bands at 207 k-points): 15 s on 4 vCPUs (Intel Xeon).", "Our DFT code, r²SCAN single point with density of states (6 atoms, 216 k-points, 1,728-point k-mesh for the density of states): 11 s on 4 vCPUs (Intel Xeon).", "Our DFT code, r²SCAN+SOC single point with density of states (6 atoms, 216 k-points, 1,728-point k-mesh for the density of states): 7 s on 16 vCPUs (AMD EPYC).", "Together these used 17 vCPU-minutes."]}}